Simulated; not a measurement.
{"step": "(CH3)3CN* → CH3C(CH2)(CH3)N* + H*", "face": "ε-TaN(10-11)", "about": "Part of a network of reactions for the thermal atomic layer deposition of TaN on itself. The slab was cut from the crystal at rev-vdW-DF2's lattice (a = 5.210, c = 2.913 Å), and is 9.2 Å thick, with its lowest 58% of atoms held and N outermost. In rev-vdW-DF2 it had the lowest surface energy of 12 endings with the film's own formula, of 4 low-index faces that aren't polar, each in its smallest cell. In rev-vdW-DF2's tests of this slab with Cl, CO and an adatom, a finer k-mesh than the energies' moved an energy of adsorption by up to 0.02 eV (0.7%), a wider cell (where the site was the same) by 0.006 eV (0.3%), and more held layers by 0.03 eV (1.1%), where the percentages are of those energies' mean size. Vibrations are taken on a rigid slab, so by the reduced mass the stretch of a bond to one of its N, other than H's, can be a quarter or more too low. The film is taken to be this form of the crystal, though it may grow in another, or be amorphous.", "method": "Plane-wave PAW DFT in our DFT code. rev-vdW-DF2 made the structures and vibrations, from starts that learned potentials proposed, and r²SCAN+rVV10, optB88-vdW and RPBE are single points on those structures. optB88-vdW is close kin to rev-vdW-DF2, so their agreement shows little, and RPBE has no dispersion, so it binds large fragments too weakly. A star marks what is adsorbed. Each fragment is alone in its cell on a clean face, where a film that grows is crowded and rough. Energies are electronic, with no zero-point energy unless they say so. The slab is Ta48N48, with its lowest 56 atoms held, in a cell of 1.12 nm² by 25 Å, with a dipole correction. Its k-mesh is 2×2 shifted for structures and 3×3 shifted for energies, which are extrapolated from a Gaussian smearing of 0.2 eV. Each energy had a search for lower electronic states. rev-vdW-DF2's also tested for a magnet, and the other methods have spin only where it found one. Wavenumbers are with the slab held still, so by the reduced mass the stretch of a bond to one of its atoms is too low, by up to about half where that atom is much the lighter. Reactants and products are each at their lowest found, and apart, from runs that aren't among those timed here. Atoms count as bonded within 1.22 times the sum of their covalent radii plus 0.1 Å, and hollows of different stacking aren't told apart.", "search": "The learned potential PET-MAD began 18 scans and 40 guesses with the bonds half made, and refined the lowest, which it also tried at 24 other places. Another learned potential climbed from 32 copies of the lowest tops. DFT tried 2 of the lowest paths, and a lower one may exist. Moves between sites and conformers are taken to be faster than the step. One calculator jumped between all these structures, which is the likely cause of any warning on its trajectory's energy.", "known_errors": ["Against 15 barriers of small molecules on Ru, Rh, Ir and NiAl, derived from measurements (three are those of functionals that match molecular beams, one of them RPBE), the mean absolute error was 0.41 eV (46% of the mean size) in rev-vdW-DF2, 0.50 (55%) in r²SCAN+rVV10, 0.35 (39%) in optB88-vdW and 0.16 (18%) in RPBE. On average rev-vdW-DF2 put the 7 from the gas 0.56 eV (77%) too low, the 5 splittings on the surface 0.29 eV (31%) too low and the 3 recombinations 0.28 eV (22%) too high. In rev-vdW-DF2, 29 differences between them of over 0.2 eV (0.87 on average) were 58% off, and 86% had the right sign. So rev-vdW-DF2 missed our pass mark (0.2 eV and 25%, with differences under 50% off and 85% right in sign). RPBE met it. Trends between faces are barely tested. No measured case had a halogen, a precursor or a large ligand, or was on Mo or a silicide.", "A random 162 steps were searched again on PET-MAD alone, about three times as hard and from another seed. In rev-vdW-DF2 its top was over 0.1 eV lower (about 14% of a typical barrier) in 24, and that much higher in 11. Only 10 of the lower ones were converged saddles that lead to the products, and those were at most 0.5 eV lower.", "As a test of the program alone, VASP made r²SCAN+rVV10 single points on the same structures for 1099 steps of smaller fragments without spin. Its barriers differed from our DFT code's by a mean 0.004 eV (0.6% of their mean size), and by at most 0.03."], "outcome": "The top is a saddle that was converged on DFT's forces, with a negative curvature along its mode. DFT relaxations from its two sides gave the structures before and after it. Those could stop at 0.05 eV/Å, so either may be a shelf and no true minimum.", "top_above_the_reactants_eV": {"rev-vdW-DF2": 1.1, "r²SCAN+rVV10": 1.16, "optB88-vdW": 1.19, "RPBE": 1.22, "range": "0.12 eV, 10% of their mean size (0.09 eV without RPBE)"}, "reaction_energy_eV": {"rev-vdW-DF2": -0.48, "r²SCAN+rVV10": -0.53, "optB88-vdW": -0.47, "RPBE": -0.33, "range": "0.20 eV, 44% of their mean size (0.06 eV without RPBE)", "signs": "agree"}, "rates": {"about": "By transition-state theory, at kT/h over the highest in free energy of the top and the two sides, with no tunnelling, diffusion or count of equivalent paths. Where two fragments meet, a constant is per site, and is to be multiplied by both coverages. The adsorbate's atoms vibrate harmonically on a rigid slab, with imaginary modes and those under 50 cm⁻¹ raised to that, which understates the entropy of what is loosely bound.", "°C": [200, 300, 400], "forward": {"rev-vdW-DF2_zero_point_change_to_the_top_eV": -0.13, "rev-vdW-DF2_prefactor_over_the_top_at_300_°C_per_s": "9.6e+11", "log10_rate_constant_per_s": {"rev-vdW-DF2": [1.6, 3.4, 4.7], "r²SCAN+rVV10": [1.0, 2.9, 4.3], "optB88-vdW": [0.6, 2.6, 4.0], "RPBE": [0.3, 2.4, 3.8], "range": [1.3, 1.0, 0.9], "range_without_RPBE": [1.0, 0.8, 0.7]}}, "backward": {"rev-vdW-DF2_zero_point_change_to_the_top_eV": -0.01, "rev-vdW-DF2_prefactor_over_the_top_at_300_°C_per_s": "9.3e+12", "log10_rate_constant_per_s": {"rev-vdW-DF2": [-3.7, -0.8, 1.3], "r²SCAN+rVV10": [-4.8, -1.7, 0.5], "optB88-vdW": [-4.7, -1.6, 0.6], "RPBE": [-3.4, -0.5, 1.5], "range": [1.4, 1.2, 1.0], "range_without_RPBE": [1.1, 0.9, 0.8]}}}, "in_rev-vdW-DF2": {"apart": {"(CH3)3CN*": "N to 3 Ta", "CH3C(CH2)(CH3)N*": "C to 1 Ta; N to 3 Ta", "H*": "H to 2 Ta"}, "along_the_path": {"before": {"eV_against_the_top_on_the_structures_mesh": -1.09, "parting_C6–H9_Å": 1.11, "bonded": "N to 3 Ta"}, "top": {"eV_against_the_top_on_the_structures_mesh": 0.0, "parting_C6–H9_Å": 1.5, "bonded": "C to 1 Ta; H to 1 N and 1 Ta; N to 3 Ta"}, "after": {"eV_against_the_top_on_the_structures_mesh": -0.58, "parting_C6–H9_Å": 2.49, "bonded": "C to 1 Ta; H to 1 N; N to 3 Ta"}}, "at_the_top": {"bonds_to_the_slab_Å": {"C6–Ta(s)": [2.48], "H9–N(s)": [1.23], "H9–Ta(s)": [2.0], "N14–Ta(s)": [2.12, 2.3, 2.39]}, "own_bonds_Å": {"C1–C5": 1.54, "C5–C6": 1.57, "C5–C10": 1.54, "C5–N14": 1.5}, "bader_charge_e": -1.05, "bader_charges_e": {"C1": 0.02, "C5": 0.33, "C6": -0.41, "C10": 0.01, "N14": -1.34}, "work_function_eV": {"clean": 4.28, "with_it": 3.98}, "d_band_centre_of_the_bonded_atoms_when_clean_eV": 0.9, "largest_move_of_a_slab_atom_Å": 0.15, "wavenumbers_cm-1": "1134i 84 148 160 175 210 241 273 313 367 435 488 495 568 664 758 876 909 919 973 1000 1038 1107 1141 1161 1212 1345 1365 1389 1424 1429 1442 1451 1715 2917 2925 2936 2963 2993 3004 3012 3015", "structure_Å": "C1 0.00 0.00 2.70; H2 0.05 -0.45 3.71; H3 0.09 1.09 2.80; H4 -0.99 -0.22 2.27; C5 1.13 -0.56 1.82; C6 1.00 -2.12 1.72; H7 -0.07 -2.40 1.67; H8 1.39 -2.59 2.63; H9 2.29 -2.26 0.96; C10 2.48 -0.15 2.45; H11 2.55 0.94 2.51; H12 2.56 -0.57 3.46; H13 3.33 -0.52 1.85; N14 1.01 0.06 0.46; Ta(s) 1.30 -3.22 -0.49; N(s) 3.07 -2.22 0.01; Ta(s) 2.55 -0.60 -1.25; Ta(s) -0.81 -0.57 -0.80; Ta(s) 1.25 1.93 -0.50"}}, "run_times": ["a search for a fragment's poses with the learned potential PET-MAD (110 atoms): 1,052 s on 16 vCPUs (Intel Xeon).", "a search for a step's saddles with the learned potential PET-MAD (110 atoms): 1,013 s on 16 vCPUs (AMD EPYC).", "rev-vdW-DF2 search for a saddle and its ends in our DFT code, with the learned potential PET-MAD choosing the steps (110 atoms): 2,719 s on 16 vCPUs (Intel Xeon).", "rev-vdW-DF2 relaxation of a slab in our DFT code (96 atoms): 72 s on 16 vCPUs (AMD EPYC).", "rev-vdW-DF2 single point on a slab in our DFT code, with a search for lower electronic states, 3 runs (96 to 110 atoms): 51 to 1,028 s each on 16 vCPUs (AMD EPYC, Intel Xeon).", "r²SCAN+rVV10 single point on a slab in our DFT code, with a search for lower electronic states, 2 runs (96 to 110 atoms): 514 to 992 s each on 16 vCPUs (Intel Xeon).", "optB88-vdW single point on a slab in our DFT code, with a search for lower electronic states, 2 runs (96 to 110 atoms): 78 to 119 s each on 16 vCPUs (AMD EPYC).", "RPBE single point on a slab in our DFT code, with a search for lower electronic states, 2 runs (96 to 110 atoms): 87 to 153 s each on 16 vCPUs (AMD EPYC, Intel Xeon).", "searches for saddles and their ends with a learned potential, and not DFT (110 atoms): 18 s on one shared H100.", "rev-vdW-DF2 force constants of an adsorbate by finite differences in our DFT code, 3 runs (110 atoms): 831 to 1,262 s each on 16 vCPUs (AMD EPYC, Intel Xeon)."]}